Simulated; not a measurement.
{"guest": "Br", "face": "C54-TiSi₂(131)", "about": "Br in place of Ti, from the face inwards. That bears on whether it gathers at the face of a growing film of TiSi2, or is buried in it. The face was cut from the crystal with a = 4.81, b = 8.27, c = 8.54 Å, with Si and Ti outermost.", "method": "Plane-wave PAW DFT in VASP 6.6.1, with its usual datasets at 450 eV. rev-vdW-DF2 made the structures, from the proposals of the learned potential PET-MAD. RPBE, BEEF-vdW and r²SCAN+rVV10 are single points on those, with all lengths scaled to each one's own lattice. The face is an ideal one, in a small cell with no other defect, and energies are electronic unless they say otherwise. The slab is Ti20Si40, 9.8 Å thick with its lowest 18 atoms held, in a cell of 0.74 nm² by 23.3 Å. Its k-mesh is 3×2 shifted for structures and 4×4 shifted for energies, which are extrapolated from a Gaussian smearing of 0.2 eV, and have a dipole correction. The slab's runs have no spin, and each state was tested for a magnet from one start in rev-vdW-DF2. Against rev-vdW-DF2's, lengths are +0.7% in RPBE, -0.1% in BEEF-vdW, -0.4% in r²SCAN+rVV10. The guest is counted from HBr less ½ H2, in the gas, and the atom that it replaces from solid Ti, which needn't be in equilibrium with this compound.", "search": "One Ti atom was replaced in each of 4 of its planes. At each site, PET-MAD relaxed 32 starts up to 1.5 Å off the site, and DFT the lowest one or two that stayed within 2.4 Å of it and left the other atoms on theirs. Any structure in which whole planes of the film had slid was set aside, even if lower, since these values are for the unfaulted film. The guest may be lower between the atoms, on top of the face, or where a neighbour has filled the site, none of which is sought here, and nor is any barrier.", "known_errors": ["Our check against measurements, mostly quoted ones, had only lone atoms in pure metals, with no halogen and only two on a lattice site. It added the interstitials' zero-point energies. For the deepest H's energy against the enthalpy of solution in the bulk, in 14 cases (H), rev-vdW-DF2 was off by a mean 0.11 eV (24% of their mean size), and by 21% in the changes between them, which met our mark. The first figure is 42% in RPBE, 52% in BEEF-vdW and 23% in r²SCAN+rVV10. For the face's state against the deepest, beside the enthalpy of segregation, in 15 cases (C, S, Si and H), rev-vdW-DF2 was off by a mean 0.29 eV (23% of their mean size), and by 56% in the changes between them, which missed our mark. The first figure is 25% in RPBE, 25% in BEEF-vdW and 30% in r²SCAN+rVV10. Those on a lattice site were off by 0.70 eV (50%) and 0.75 eV (79%), against measurements that we had marked beforehand as weak.", "In random samples, the differences between a case's states and tops moved by a mean 0.01 eV (1% of their mean size) and at most 0.10 eV, in 174 cases, with two more k-points each way in rev-vdW-DF2. Lone atoms' formation energies then moved by a mean 0.01 eV (1% of their mean size) and at most 0.14 eV, in 171 cases. The Bader charges' grid wasn't tested.", "Our DFT code, a second code with its own datasets, differed on the energies between states and tops by a mean 0.02 eV (1% of their mean size) and at most 0.14 eV, in 122 cases, and in r²SCAN+rVV10 by a mean 0.02 eV (1% of their mean size) and at most 0.15 eV, in 122 cases. It didn't repeat the formation energies.", "On lattice sites, a larger slab moved those differences in rev-vdW-DF2 by a mean 0.11 eV (13% of their mean size) and at most 0.53 eV, in 18 cases, and the formation energies by a mean 0.09 eV (5% of their mean size) and at most 0.59 eV, in 20 cases.", "Between the atoms, a larger slab moved those differences in rev-vdW-DF2 by a mean 0.08 eV (4% of their mean size) and at most 0.37 eV, in 9 cases, and the formation energies by a mean 0.05 eV (4% of their mean size) and at most 0.20 eV, in 9 cases.", "With three times the starts, on the same potential, 1 of 119 states and 1 of 15 tops were new or over 0.05 eV lower."], "sites": [{"site_under_the_outermost_atoms_Å": 0.0, "the_guest_lies": "beside or over the vacancy, rather than in it", "formation_energy_eV": {"rev-vdW-DF2": 0.21, "RPBE": 0.74, "BEEF-vdW": 0.44, "r²SCAN+rVV10": 0.45, "range": "0.53 eV, 115% of their mean size", "signs": "agree"}, "energy_over_that_at_4.6_Å_eV": {"rev-vdW-DF2": -5.07, "RPBE": -5.12, "BEEF-vdW": -5.36, "r²SCAN+rVV10": -5.35, "range": "0.29 eV, 6% of their mean size", "signs": "agree"}, "in_rev-vdW-DF2": {"move_off_the_site_Å": 2.1, "height_over_the_clean_face's_outermost_atoms_Å": 1.47, "nearest_neighbours_Å": {"Si": [2.53], "Ti": [2.76]}, "bader_charge_e": -0.56, "largest_move_of_a_film_atom_Å": 0.2, "it_and_its_neighbours_Å": "Br 0.00 0.00 1.47; Si 1.03 1.04 -0.59; Ti -1.65 1.00 -0.50"}}, {"site_under_the_outermost_atoms_Å": 0.6, "outcome": "No minimum was found with the guest on that site. DFT's starts ended 2 with the guest over 2.4 Å from the site."}, {"site_under_the_outermost_atoms_Å": 2.8, "the_guest_lies": "beside or over the vacancy, rather than in it", "formation_energy_eV": {"rev-vdW-DF2": 4.98, "RPBE": 5.69, "BEEF-vdW": 5.62, "r²SCAN+rVV10": 5.7, "range": "0.72 eV, 13% of their mean size", "signs": "agree"}, "energy_over_that_at_4.6_Å_eV": {"rev-vdW-DF2": -0.3, "RPBE": -0.17, "BEEF-vdW": -0.19, "r²SCAN+rVV10": -0.1, "range": "0.20 eV, 105% of their mean size", "signs": "agree"}, "in_rev-vdW-DF2": {"move_off_the_site_Å": 0.94, "height_over_the_clean_face's_outermost_atoms_Å": -1.92, "nearest_neighbours_Å": {"Si": [2.45, 2.72, 2.89, 2.92], "Ti": [2.51, 2.77]}, "bader_charge_e": -0.64, "largest_move_of_a_film_atom_Å": 1.2, "it_and_its_neighbours_Å": "Br 0.00 0.00 -1.92; Si -0.75 -2.32 -2.06; Ti -0.08 1.63 -0.02; Si 1.27 2.38 -2.30; Ti 1.89 -2.02 -2.18; Si -1.49 2.44 -2.36; Si 1.71 -0.56 0.38"}}, {"site_under_the_outermost_atoms_Å": 4.6, "the_guest_lies": "beside or over the vacancy, rather than in it", "formation_energy_eV": {"rev-vdW-DF2": 5.28, "RPBE": 5.86, "BEEF-vdW": 5.81, "r²SCAN+rVV10": 5.8, "range": "0.58 eV, 10% of their mean size", "signs": "agree"}, "in_rev-vdW-DF2": {"move_off_the_site_Å": 1.04, "height_over_the_clean_face's_outermost_atoms_Å": -3.8, "nearest_neighbours_Å": {"Si": [2.52, 2.56, 2.63, 2.89, 2.95, 2.97], "Ti": [2.62]}, "bader_charge_e": -0.65, "largest_move_of_a_film_atom_Å": 1.28, "it_and_its_neighbours_Å": "Br 0.00 0.00 -3.80; Si 0.04 2.32 -2.82; Si -0.81 -1.83 -5.39; Ti 0.61 -2.31 -2.72; Si -2.49 0.48 -4.50; Si 2.15 -0.34 -1.90; Si 1.96 -1.70 -5.19; Si -1.35 -0.95 -1.33"}}], "doubts": ["Some of these results are doubtful; see the notes after them."], "notes_on_the_results": {"doubts": ["The state at 0.0 Å isn't the lowest that was found. A structure with the guest over 2.4 Å from the site lies 0.71 eV lower, in rev-vdW-DF2 on the structures' mesh, and such structures weren't sought for themselves.", "The state at 2.8 Å has one of the film's atoms 1.2 Å off its site, so its energy includes that rearrangement.", "The state at 2.8 Å isn't the lowest that was found. A structure with one of the film's atoms moved by over 1.5 Å lies 2.87 eV lower, in rev-vdW-DF2 on the structures' mesh, and such structures weren't sought for themselves.", "The state at 4.6 Å has one of the film's atoms 1.3 Å off its site, so its energy includes that rearrangement.", "The state at 4.6 Å isn't the lowest that was found. A structure with one of the film's atoms moved by over 1.5 Å lies 0.34 eV lower, in rev-vdW-DF2 on the structures' mesh, and such structures weren't sought for themselves."]}, "run_times": ["rev-vdW-DF2 single points on a crystal at several volumes in VASP, 2 runs (2 to 6 atoms): 539 to 784 s each on 16 vCPUs (AMD EPYC).", "RPBE single points on a crystal at several volumes in VASP, 2 runs (2 to 6 atoms): 63 to 281 s each on 16 vCPUs (AMD EPYC).", "BEEF-vdW single points on a crystal at several volumes in VASP, 2 runs (2 to 6 atoms): 542 to 917 s each on 16 vCPUs (AMD EPYC).", "r²SCAN+rVV10 single points on a crystal at several volumes in VASP, 2 runs (2 to 6 atoms): 160 to 1,004 s each on 16 vCPUs (AMD EPYC).", "a search with the learned potential PET-MAD, 5 runs (60 atoms): 44 to 141 s each on 16 vCPUs (AMD EPYC, Intel Xeon).", "rev-vdW-DF2 relaxation of a slab in VASP, with the learned potential PET-MAD choosing the steps, 13 runs (60 atoms): 477 to 2,432 s each on 16 vCPUs (AMD EPYC, Intel Xeon).", "rev-vdW-DF2 single point on a slab in VASP, with Bader's charges by critic2, 4 runs (60 atoms): 597 to 3,674 s each on 16 vCPUs (AMD EPYC, Intel Xeon).", "RPBE, BEEF-vdW and r²SCAN+rVV10 single points on a slab in VASP, 4 runs (60 atoms): 2,307 to 4,574 s each on 16 vCPUs (AMD EPYC).", "rev-vdW-DF2 test for spin in VASP, 4 runs (60 atoms): 1,404 to 3,885 s each on 16 vCPUs (AMD EPYC, Intel Xeon).", "rev-vdW-DF2 relaxation of a molecule, and its single points in four functionals, in VASP, 2 runs (2 atoms): 132 to 145 s each on 16 vCPUs (AMD EPYC)."]}